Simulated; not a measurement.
{"formula": "BaCaCrF7", "space_group": "P2/c", "property": "relaxed structure and formation energy", "method": {"name": "r²SCAN+U (U = 1 eV on Cr)", "program": "dft", "known_error": "On oxides and halides with a U in our tests, it missed measured formation enthalpies by 0.03 eV per atom and volumes by 1% on average. Its competing phases and elements may have used any of our builds. Put on one zero, their energies agreed within 0.13 meV per atom in nine of ten, but about one magnetic run in fifty ended in another state."}, "notes": ["A learned potential took the relaxation's first steps, and DFT finished it. No distortion of lower symmetry was looked for, except any that an order of spins or orbitals brings, so the crystal may be unstable against one.", "The hull is built from a list of measured and predicted phases of these elements, in the same method. Most of those were relaxed by a learned potential and then loosely by DFT, which in a few left the potential's cell as it was.", "The energies of the metals with a U, and of O₂, F₂ and Cl₂, each have a shift that is fitted to measured formation enthalpies.", "In our tests on fluorides of Cr and Co, the method favoured the metal's higher valence by about 0.2 eV per metal atom, which bears on the energy above the hull.", "A label such as Ca1 counts that element's sites, in the structure's order.", "The formation energy is relative to bcc Ba, fcc Ca, Cr's fitted energy and F₂'s fitted energy.", "Our list of phases has no other structure of this formula, so none was compared.", "In our tests on five chlorides and bromides, the gap in r²SCAN with a U was up to 1.5 eV too narrow. We have tested no fluoride, whose gap may be several eV too narrow.", "r²SCAN+U can choose the wrong magnetic order, or give one to a crystal that really has none."], "caution": "Some of these results are doubtful; see the notes after them.", "structure": {"cell": {"a": 5.409, "b": 5.429, "c": 19.609, "beta": 103.84}, "sites": [["Ba", "4g", 0.1825, 0.2413, 0.4316], ["Ca", "2e", 0, 0.6746, 0.25], ["Ca", "2f", 0.5, 0.2062, 0.25], ["Cr", "4g", 0.3159, 0.2238, 0.6195], ["F", "4g", 0.0055, 0.2845, 0.9436], ["F", "4g", 0.1487, 0.0235, 0.6774], ["F", "4g", 0.2352, 0.3699, 0.3093], ["F", "4g", 0.2502, 0.4973, 0.675], ["F", "4g", 0.3417, 0.0563, 0.0632], ["F", "4g", 0.3733, 0.1307, 0.8155], ["F", "4g", 0.4683, 0.4091, 0.5605]], "relaxed_in": "r²SCAN+U (U = 1 eV on Cr)", "before_relaxation": {"source": "a calculated one from the Materials Project", "space_group": "P2/c", "cell": {"a": 5.506, "b": 5.548, "c": 19.981, "beta": 104.01}, "sites": [["Ba", "4g", 0.1852, 0.2468, 0.4315], ["Ca", "2e", 0, 0.6721, 0.25], ["Ca", "2f", 0.5, 0.2078, 0.25], ["Cr", "4g", 0.3179, 0.2239, 0.6196], ["F", "4g", 0.0019, 0.286, 0.9446], ["F", "4g", 0.1484, 0.0237, 0.6765], ["F", "4g", 0.2362, 0.3705, 0.3086], ["F", "4g", 0.2486, 0.4959, 0.6751], ["F", "4g", 0.3475, 0.054, 0.0633], ["F", "4g", 0.3726, 0.1306, 0.8142], ["F", "4g", 0.4714, 0.4089, 0.5608]]}}, "values": {"formation_energy_eV_per_atom": -3.807, "energy_above_hull_meV_per_atom": 2, "band_gap_eV": 4.18, "gap_is_direct": true, "least_direct_gap_eV": 4.18, "density_g_per_cm3": 4.31, "volume_Å3_per_atom": 13.98, "magnetic_order": "ferromagnetic", "kind_of_order_is_decided_in_this_method": false, "net_moment_μB_per_formula_unit": 3.0, "dimensions_of_bonding": 3, "is_polar": false, "nearest_neighbours_Å": {"Cr–F": 1.87, "Ca–F": 2.23, "Ba–F": 2.58}, "neighbours": {"Ba": "11 F at 2.58 to 3.09 Å [1 more F at 3.38 Å]", "Ca1 and Ca2": "8 F at 2.23 to 2.43 Å", "Cr": "6 F at 1.87 to 1.95 Å [CrF₆ octahedron, angles 85 to 96°]", "F1 and F5": "1 Cr at 1.90 to 1.91 Å and 3 Ba at 2.74 to 3.04 Å", "F2 and F4": "1 Cr at 1.92 to 1.95 Å, 2 Ca at 2.37 to 2.43 Å and 1 Ba at 2.83 to 3.09 Å", "F3": "2 Ca at 2.23 and 2.24 Å (112° apart) and 1 Ba at 2.58 Å", "F6": "1 Cr at 1.92 Å and 2 Ca at 2.37 and 2.43 Å", "F7": "1 Cr at 1.87 Å and 2 Ba at 2.66 and 2.78 Å"}, "shortest_distances_of_other_pairs_Å": {"Ca–Cr": 3.43, "Ba–Cr": 3.58, "Ca–Ca": 3.71}, "lowest_mixture_of_other_formulas": [{"formula": "BaCrF5", "space_group": "P2_12_12_1", "share_of_atoms": 0.7, "formation_energy_eV_per_atom": -3.615, "structure_is_from": "the Materials Project"}, {"formula": "CaF2", "space_group": "Fm-3m", "share_of_atoms": 0.3, "formation_energy_eV_per_atom": -4.259, "structure_is_from": "the Materials Project"}], "energy_above_that_mixture_meV_per_atom": 2}, "notes_on_the_results": {"notes": ["Another state ties with parallel spins, which are shown by convention.", "The lowest orders that were compared lie within 1 meV per magnetic atom of each other, so in this method the crystal would order only below about 10 K, if at all, unless other pairs of spins couple more strongly.", "Through its 11 F, Ba shares faces with 1 Ba and 2 Cr, edges with 3 Ba, 2 Ca and 1 Cr, and corners with 4 Ba, 2 Ca and 2 Cr. Through its 8 F, each Ca shares edges with 2 Ba, 4 Ca and 2 Cr, and corners with 2 Ba and 2 Cr. Through its 6 F, Cr shares faces with 2 Ba, edges with 1 Ba and 2 Ca, and corners with 2 Ba and 2 Ca.", "The relaxed crystal is itself among the listed phases, one from the Materials Project, and the Materials Project or the COD lists a sample in its space group.", "The magnetic order is undecided, since the lowest states are too close to rank with confidence.", "The gap depends on the order: in r²SCAN+U and on the same k-points, another state, with opposed spins and no net moment, has a gap that is 0.07 eV wider.", "Occupations of the d shells' natural orbitals, out of 1 for each spin, with U = 1 eV on Cr: Cr, majority 0.98 × 2, 0.97, 0.25, 0.24 and minority 0.20 × 2, 0.09 × 3.", "The band gap is direct, at the zone-boundary point k = (0.5, 0.5, 0). Both edges of the gap belong to the majority spin. The valence bands are as high at the zone-boundary point k = (0.5, 0, 0), to within 0.01 eV. Here k is in the reciprocal axes of the conventional cell."]}, "run_times": {"relaxation_and_ground_state": ["The learned potential PET-OMat, first guess at the structure, which DFT may not use (40 atoms): 11 s on 4 vCPUs (AMD EPYC).", "r²SCAN+U single point, 23 runs (spin-polarised): from 14 s (40 atoms, 18 k-points, light settings) to 96 s (40 atoms, 72 k-points) on 16 vCPUs (AMD EPYC), summing to 9.8 min.", "r²SCAN+U single point (40 atoms, 18 k-points, light settings): 30 s on 4 vCPUs (AMD EPYC).", "r²SCAN+U relaxation (40 atoms, 18 k-points, spin-polarised, 6 steps): 38 s on 16 vCPUs (AMD EPYC).", "r²SCAN+U single point with band energies, 2 runs (40 atoms, 72 k-points, spin-polarised): 40 s (bands at 10 k-points) and 72 s (bands at 55 k-points) on 16 vCPUs (AMD EPYC).", "Together these used 3.3 vCPU-hours."]}}